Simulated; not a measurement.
{"formula": "PbSb2O6", "space_group": "P-31m", "property": "effective masses", "method": {"name": "r²SCAN without spin–orbit coupling or phonons, as the bare bands' conductivity masses, averaged over each edge's carriers at 300 K", "program": "The DFT code and BoltzTraP2 26.3.1", "known_error": "In our tests against HSE06 with spin–orbit coupling, r²SCAN's mean masses were 8% off for the electrons of 12 semiconductors and 13% off for the holes of nine, which were mostly too light."}, "notes": ["A carrier's mass is the harmonic mean over directions.", "The distance to the next band is the least at one k-point, among the states within 0.1 eV of the edge.", "Spin–orbit coupling on its heavy atoms can change the masses markedly.", "Coordinates of k are in the reciprocal axes of the conventional cell.", "The remaining notes are on the crystal's structure and ground state.", "The gap in r²SCAN is typically 20 to 30% too narrow, by our tests.", "With spin–orbit coupling a gap in r²SCAN is usually too narrow, so it needn't be nearer the real one than the gap without."], "values": {"electron_mass_mₑ": 0.44, "electron_masses_by_direction_mₑ": {"in the ab plane": 0.39, "along c": 0.59}, "electron_density_of_states_mass_mₑ": 0.43, "effective_density_of_conduction_states_at_300_K_per_cm3": 7.1e+18, "conduction_bottom_at": "A", "distance_to_the_next_conduction_band_eV": 2.78, "hole_mass_mₑ": 0.73, "hole_masses_by_direction_mₑ": {"in the ab plane": 0.93, "along c": 0.52}, "hole_density_of_states_mass_mₑ": 1.2, "effective_density_of_valence_states_at_300_K_per_cm3": 3.2e+19, "valence_top_at": "near k = (0.33, 0.33, 0.18)", "distance_to_the_next_valence_band_eV": 1.33}, "structure": {"cell": {"a": 5.318, "c": 5.409}, "sites": [["Pb", "1a", 0, 0, 0], ["Sb", "2d", "1/3", "2/3", 0.5], ["O", "6k", 0.3792, 0, 0.2959]], "relaxed_in": "r²SCAN", "starting_structure": "a measured one from the Crystallography Open Database"}, "ground_state": {"method": "r²SCAN", "program": "dft", "energy_above_hull_meV_per_atom": 0, "magnetic_order": "none"}, "run_times": {"this_property": ["r²SCAN single point with band energies, 3 runs (9 atoms, 81 k-points): from 6 s (bands at 1 k-point) to 14 s (bands at 171 k-points) on 4 vCPUs (AMD EPYC), summing to 29 s.", "r²SCAN single point with band energies, 3 runs (9 atoms, 81 k-points): from 7 s (bands at 212 k-points) to 8 s (bands at 320 k-points) on 16 vCPUs (AMD EPYC), summing to 23 s.", "BoltzTraP2, band interpolation and Boltzmann transport (9 atoms, 2 bands, 408 irreducible k-points): 7 s on 4 vCPUs (AMD EPYC).", "Together these used 8.5 vCPU-minutes."]}}